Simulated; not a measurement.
{"formula": "Sr2NH", "space_group": "R-3m", "property": "Seebeck coefficient against doping and temperature", "of": {"carriers": "electrons"}, "method": {"name": "Boltzmann equation at a constant relaxation time, on r²SCAN's bands with spin–orbit coupling", "program": "The DFT code and BoltzTraP2 26.3.1", "known_error": "In our only tests with gaps over 1 eV in r²SCAN, on three oxides and TiCoSb, whose gaps reach 2.2 eV, it fell short of all 14 measured coefficients, typically by a third."}, "notes": ["BoltzTraP2 interpolated the bands from 249 k-points that symmetry leaves distinct, and misses further points near the edges by about 1 meV.", "Each mass is that of one parabolic band with as many electrons and the same conductivity or Seebeck coefficient.", "The values without an axis are for grains of all orientations side by side.", "While one sign of carrier conducts, the coefficient depends on how the relaxation time changes with energy, and not on its length. The second set of values has scattering in proportion to the density of states, which in doped crystals missed measurements by more, nearly always falling short, and sometimes had the wrong sign.", "Doping only moves the Fermi level in the static crystal's bands, which is crude at 10²¹ per cm³. Phonon drag and polarons are left out, and whether the crystal can be so doped or so heated isn't calculated.", "The remaining notes are on the crystal's structure and ground state.", "The gap in r²SCAN is typically 20 to 30% too narrow, by our tests."], "caution": "Some of these results are doubtful; see the notes after them.", "values": {"net_doping_per_cm3": [1e+18, 1e+19, 1e+20, 1e+21], "seebeck_coefficient_microvolt_per_K": {"300 K": [-550, -354, -170, -54], "600 K": [-649, -451, -258, -105], "900 K": [-712, -514, -319, -148]}, "seebeck_coefficient_with_scattering_by_density_of_states_microvolt_per_K": {"300 K": [-494, -298, -122, -14], "600 K": [-584, -386, -194, -38], "900 K": [-637, -439, -244, -71]}, "seebeck_coefficient_by_axis_microvolt_per_K": {"a": {"300 K": [-552, -355, -172, -57], "600 K": [-653, -455, -263, -110], "900 K": [-717, -519, -324, -153]}, "c": {"300 K": [-546, -349, -165, -44], "600 K": [-638, -440, -247, -90], "900 K": [-696, -498, -303, -131]}}, "conductivity_over_relaxation_time_1e18_per_ohm_m_s": {"300 K": [0.039, 0.39, 3.8, 30], "600 K": [0.035, 0.34, 3.4, 28], "900 K": [0.03, 0.29, 2.9, 25]}, "conductivity_over_relaxation_time_by_axis_1e18_per_ohm_m_s": {"a": {"300 K": [0.041, 0.41, 4.0, 34], "600 K": [0.038, 0.37, 3.7, 32], "900 K": [0.033, 0.33, 3.2, 28]}, "c": {"300 K": [0.034, 0.34, 3.2, 23], "600 K": [0.029, 0.28, 2.8, 20], "900 K": [0.023, 0.23, 2.2, 17]}}, "fermi_level_above_the_conduction_band_bottom_eV": {"300 K": [-0.1, -0.04, 0.03, 0.2], "600 K": [-0.26, -0.14, -0.01, 0.18], "900 K": [-0.45, -0.27, -0.09, 0.14]}, "conductivity_mass_in_electron_masses": {"300 K": [0.72, 0.73, 0.75, 0.93], "600 K": [0.82, 0.82, 0.84, 1.0], "900 K": [0.95, 0.96, 0.97, 1.1]}, "seebeck_mass_in_electron_masses": {"300 K": [1.6, 1.6, 1.6, 1.8], "600 K": [1.7, 1.7, 1.7, 1.9], "900 K": [1.8, 1.8, 1.8, 2.0]}, "highest_power_factor_over_relaxation_time_1e10_W_per_m_K2_s": {"300 K": 11, "600 K": 31, "900 K": 54}, "doping_at_that_power_factor_per_cm3": {"300 K": 2e+20, "600 K": 6e+20, "900 K": 1e+21}, "seebeck_coefficient_at_that_power_factor_microvolt_per_K": {"300 K": -133, "600 K": -131, "900 K": -148}, "gap_of_these_bands_eV": 2.11}, "structure": {"cell": {"a": 3.806, "c": 18.932}, "sites": [["Sr", "6c", 0, 0, 0.2615], ["N", "3a", 0, 0, 0], ["H", "3b", 0, 0, 0.5]], "relaxed_in": "r²SCAN", "starting_structure": "a calculated one from the Materials Project"}, "ground_state": {"method": "r²SCAN", "program": "dft", "energy_above_hull_meV_per_atom": 0, "magnetic_order": "none"}, "notes_on_the_results": {"notes": ["The bands have a gap of 2.11 eV, against a gap of 2.11 eV without spin–orbit coupling.", "Within 0.3 eV of their bottom, the conduction bands have minima at the zone-boundary point k = (0.5, 0, 0.5) (3 valleys). Here k is in the reciprocal axes of the conventional cell. Valleys with a barrier of under 15 meV between them count as one.", "The highest power factor is sought among the dopings of 10¹⁷ to 10²¹ per cm³ that give the coefficient the carriers' own sign, and leave the Fermi level within 0.5 eV of the gap. At 900 K it is still rising at one of those limits."]}, "run_times": {"this_property": ["r²SCAN+SOC single point with band energies, 2 runs (4 atoms, 108 k-points): 11 s (bands at 63 k-points) and 13 s (bands at 58 k-points) on 4 vCPUs (AMD EPYC).", "r²SCAN+SOC single point with band energies (4 atoms, 108 k-points, bands at 156 k-points): 7 s on 16 vCPUs (AMD EPYC).", "BoltzTraP2, band interpolation and Boltzmann transport (4 atoms, 5 bands, 249 irreducible k-points): 6 s on 4 vCPUs (AMD EPYC).", "BoltzTraP2, band interpolation and search for valleys (4 atoms, 5 bands, 249 irreducible k-points): 4 s on 4 vCPUs (AMD EPYC).", "Together these used 4.1 vCPU-minutes."]}}